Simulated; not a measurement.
{"formula": "Ti4InN", "space_group": "Cmcm", "property": "magnetic ground state among collinear orders", "method": {"name": "r²SCAN", "program": "dft", "known_error": "On metals with no moment on V to Ni or in an f shell in our tests, it told rightly whether a magnet has a net moment or is an antiferromagnet in 4 of 7, gave moments to 7 of 18 that have no magnetic order, and made weak magnets' moments several times too large. Its competing phases and elements may have used one too. Put on one zero, their energies agreed within 0.13 meV per atom in nine of ten, but about one magnetic run in fifty ended in another state."}, "notes": ["The moments are spins alone, and a site's is that within a sphere whose radius is about 0.4 of its atom's shortest bond.", "A label such as Ti1 counts that element's sites, in the structure's order."], "caution": "Some of these results are doubtful; see the notes after them.", "structure": {"cell": {"a": 4.417, "b": 14.23, "c": 5.828}, "sites": [["Ti", "4a", 0, 0, 0], ["Ti", "4c", 0, 0.395, 0.25], ["Ti", "8f", 0, 0.2013, 0.5042], ["In", "4c", 0, 0.608, 0.25], ["N", "4c", 0, 0.8997, 0.25]], "relaxed_in": "r²SCAN", "starting_structure": "a calculated one from the Alexandria database"}, "values": {"magnetic_order": "ferrimagnetic", "kind_of_order_is_decided_in_this_method": false, "net_moment_μB_per_formula_unit": 0.28, "magnetisation_T": 0.036, "site_moments_μB": {"Ti1": 0.39, "Ti2": 0.39, "Ti3": -0.28}, "spin_polarisation_at_fermi_level_percent": -1, "list_of_orders": [{"order": "the ground state's order (spins opposed in none of the Ti3–Ti3 pairs at 2.61 Å, all of the Ti1–Ti3 pairs at 2.86 Å, none of the Ti3–Ti3 pairs at 2.86 Å and all of the Ti1–Ti3 pairs at 4.07 Å)", "energy_meV_per_magnetic_atom": 0}, {"order": "spins opposed in all of the Ti3–Ti3 pairs at 2.61 Å, all of the Ti1–Ti3 pairs at 2.86 Å, none of the Ti3–Ti3 pairs at 2.86 Å and all of the Ti1–Ti3 pairs at 4.07 Å (0.3 μB on only 3/4 of the Ti)", "energy_meV_per_magnetic_atom": 3.5}, {"order": "spins opposed in half of the Ti3–Ti3 pairs at 2.61 Å, all of the Ti1–Ti3 pairs at 2.86 Å, none of the Ti3–Ti3 pairs at 2.86 Å and all of the Ti1–Ti3 pairs at 4.07 Å (0.2 μB on only 3/4 of the Ti)", "energy_meV_per_magnetic_atom": 6.3}]}, "ground_state": {"method": "r²SCAN", "program": "dft", "energy_above_hull_meV_per_atom": 66}, "notes_on_the_results": {"notes": ["Another order lies about as low in the rougher runs, and the net moment is small, so the kind of order isn't decided.", "By their coarse meshes of k-points, the list's energies can be several meV off.", "The polarisation is averaged over about 0.1 eV, and is negative since it favours the minority spin.", "Spins are parallel out to 2.61 Å, and opposed in all of the Ti1–Ti3 pairs at 2.86 Å and in none of the Ti3–Ti3 pairs at 2.86 Å. The pairs that N bridges at over 140° are Ti–N–Ti at 4.07 Å (179°), all opposed; and Ti–N–Ti at 4.42 Å (177°), all parallel. DFT often gives a metal weak moments that the real one lacks, so this one's may not be real.", "This is the lowest state found from 52 collinear starts. The list's distances and energies, per Ti, are from rougher runs with fewer k-points, on the structure relaxed from parallel spins. Some spins of a parallel start turned over by themselves, so there is no relaxed parallel state to compare with. The list leaves out further states, from +6.7 up."]}}